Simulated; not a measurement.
{"formula": "Rb2NiAs2", "space_group": "Cmcm", "property": "electric field gradients and quadrupole couplings", "method": {"name": "r²SCAN+rVV10", "program": "our DFT code", "known_error": "In our tests on 74 crystals, 83 quadrupole couplings of various elements lay typically 10% from the measured ones, and within 25% four times in five, though small ones can be far off."}, "notes": ["The gradients are for atoms at rest. Vzz is the tensor's principal value of largest size. A coupling is the size of eQVzz/h, for the isotope's tabulated quadrupole moment Q (Stone, IAEA, INDC(NDS)-0833, 2021). A site's number counts its element's sites in the structure's order.", "The gradient at Ni is less sure than the known error says. In our repeats of gradients over 0.3 × 10²¹ V/m² that passed our other checks, our DFT code's and VASP's sizes differed by over a quarter at 17 of 48 sites of Ni and 12 of 44 of Ir, against 4% of all others."], "caution": "The crystal's structure or ground state is in some doubt; see the notes after the results.", "values": {"sites": {"Rb1": {"Vzz_1e21_V_per_m2": 4.38, "asymmetry": 0.46, "isotope": "87Rb", "quadrupole_coupling_size_MHz": 14.1, "highest_NQR_line_MHz": 7.31}, "Rb2": {"Vzz_1e21_V_per_m2": 3.52, "asymmetry": 0.7, "isotope": "87Rb", "quadrupole_coupling_size_MHz": 11.3, "highest_NQR_line_MHz": 6.12}, "Ni": {"Vzz_1e21_V_per_m2": -5.82, "asymmetry": 0.08, "isotope": "61Ni", "quadrupole_coupling_size_MHz": 22.8, "highest_NQR_line_MHz": 11.4}, "As": {"Vzz_1e21_V_per_m2": 18.6, "asymmetry": 0.05, "Vzz_axis": "at 73° to its shortest bond (to Ni)", "isotope": "75As", "quadrupole_coupling_size_MHz": 140, "highest_NQR_line_MHz": 70.1}}}, "structure": {"cell": {"a": 6.802, "b": 14.059, "c": 5.885}, "sites": [["Rb", "4c", 0, 0.2085, 0.25], ["Rb", "4c", 0, 0.5952, 0.25], ["Ni", "4a", 0, 0, 0], ["As", "8g", 0.1776, 0.9031, 0.25]], "relaxed_in": "r²SCAN+rVV10", "starting_structure": "a calculated one from the Materials Project"}, "ground_state": {"method": "r²SCAN+rVV10", "program": "our DFT code", "energy_above_hull_meV_per_atom": 0, "magnetic_order": "none"}, "notes_on_the_results": {"notes": ["Among the atoms of As, Vzz lies along 2 different directions.", "By Löwdin's projections, As's p orbital along the axis of Vzz holds 1.09 electrons, and the two across it 1.47 each on average. These counts move charge from anions to cations, so they compare only between sites with like neighbours, and to about 0.03 electron. In our tests such counts followed large changes of a gradient, but not always those of about 10%.", "The remaining notes are on the crystal's structure and ground state.", "In r²SCAN+rVV10, a gap as narrow as this crystal's is often half the real one, or less."]}, "run_times": {"this_property": ["Our DFT code, r²SCAN+rVV10 single point with electric field gradients (10 atoms, 160 k-points): 26 s on 4 vCPUs (Intel Xeon).", "Our DFT code, r²SCAN+rVV10 single point (10 atoms, 160 k-points): 36 s on 4 vCPUs (Intel Xeon).", "Together these used 4.1 vCPU-minutes."]}}